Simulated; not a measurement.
{"step": "Mo(N(CH3)2)4* + O* → Mo(CH3NCH2)(N(CH3)2)3* + OH*", "covered_by": "O*, 16 in the cell, or 9.1 a nm²", "face": "Mo(110)", "about": "Part of a network of reactions for the thermal atomic layer deposition of Mo on itself. The slab was cut from the crystal at rev-vdW-DF2's lattice (a = 3.149 Å), and is 6.7 Å thick, with its lowest 50% of atoms held. In rev-vdW-DF2's tests of this slab with Cl, CO and an adatom, a finer k-mesh than the energies' moved an energy of adsorption by up to 0.03 eV (1.5%), a wider cell (where the site was the same) by 0.02 eV (0.8%), and more held layers by 0.02 eV (0.9%), where the percentages are of those energies' mean size. ", "method": "Plane-wave PAW DFT in our DFT code. rev-vdW-DF2 made the structures and vibrations, from starts that learned potentials proposed, and r²SCAN+rVV10, optB88-vdW and RPBE are single points on those structures. optB88-vdW is close kin to rev-vdW-DF2, so their agreement shows little. RPBE has no dispersion, so it binds large fragments too weakly, to the slab and to each other. A star marks what is adsorbed. Energies are electronic, with no zero-point energy unless they say so. PET-MAD ran with D3 dispersion. The slab is Mo100, with its lowest 50 atoms held, in a cell of 1.75 nm² by 25 Å, with a dipole correction. Its k-mesh is 2×2 shifted for structures and 3×3 for energies, which are extrapolated from a Gaussian smearing of 0.2 eV. Each energy had a search for lower electronic states. rev-vdW-DF2's also tested for a magnet, and the other methods have spin only where it found one. In a bond or a structure the slab's atoms are marked (s) and the layer's (l), and z is from the slab's highest atom under the layer alone. Atoms count as bonded within 1.22 times the sum of their covalent radii plus 0.1 Å, and hollows of different stacking aren't told apart. Wavenumbers are with the slab held still, so by the reduced mass the stretch of a bond to one of its atoms is too low, by up to about half where that atom is much the lighter. The layer is held still too, so the stretch of a heavy atom's bond to one of its light atoms can be several times too low. The layer's copies are spectators, and whatever the equation names is added to them. Every structure has that same count, which stay whole on the slab but are arranged anew, and its energy is taken against the layer alone, as its own search arranged it, which needn't be the lowest way. What is added can squeeze the spectators into the rest of a small cell, which can cost more than on a wide face at this coverage. Only a metal atom that is added, bare or in a complex, may bond to spectators, and not if one of its ligands is their like. Any other bond to one counts as another species, and so as another step. Whether such a layer would form, or last at a process's temperature, isn't tested here. Each reactant and product is at its lowest found, in a cell of its own with the whole layer. But Mo(N(CH3)2)4* was sought by landing the free molecule, so a lower form may lie behind a barrier. A path may pass through such a form, and the values still count from the given one.", "the_layer_alone_in_rev-vdW-DF2": {"copies_by_their_bonds": {"O to 3 Mo": 15, "O to 4 Mo": 1}}, "search": "The learned potential PET-MAD began 18 scans and 40 guesses with the bonds half made, tried tops in 64 further arrangements of the spectators, and refined the lowest. DFT tried 2 of its lowest paths, and a lower one may exist. Moves between sites, of the spectators too, are taken to be faster than the step.", "known_errors": ["Against 15 barriers of small molecules on Ru, Rh, Ir and NiAl, derived from measurements (three are those of functionals that match molecular beams, one of them RPBE), the mean absolute error was 0.41 eV (46% of the mean size) in rev-vdW-DF2, 0.50 (55%) in r²SCAN+rVV10, 0.35 (39%) in optB88-vdW and 0.16 (18%) in RPBE. On average rev-vdW-DF2 put the 7 from the gas 0.56 eV (77%) too low, the 5 splittings on the surface 0.29 eV (31%) too low and the 3 recombinations 0.28 eV (22%) too high. In rev-vdW-DF2, 29 differences between them of over 0.2 eV (0.87 on average) were 58% off, and 86% had the right sign. So rev-vdW-DF2 missed our pass mark (0.2 eV and 25%, with differences under 50% off and 85% right in sign). RPBE met it. Trends between faces are barely tested. No measured case had a halogen, a precursor or a large ligand, or was on Mo or a silicide.", "In all 26 whole reactions that were checked against tabulated enthalpies (of metal halides, carbonyls and RuO₄), all four methods put the way from the gaseous precursor to the film too far uphill, by a mean 1.6 to 1.9 eV a molecule (47% to 57% of the mean size). Their spread doesn't show this error, and how it's shared among the steps is unknown.", "That check is of clean faces. Among spectators only two values were checked, water's binding among O on Ru and CO's barrier to burning among O on Rh (with 0.44 of a layer, against the measured 0.5), and the mean absolute error was 0.18 eV (20% of the mean size) in rev-vdW-DF2, 0.33 (37%) in r²SCAN+rVV10, 0.18 (21%) in optB88-vdW and 0.27 (30%) in RPBE. These are too few for a pass.", "A lower arrangement may exist. A fragment that is no step's reactant has seldom had such a start.", "Of 161 random states and tops on covered faces, a search twice as long from another seed found one lower by over 0.1 eV for 29 (18%), by 1.12 eV at most, and only a higher one for 25. It found one for 1 of the 2 that had none.", "In 14 random cases with no spin in the narrower cells, VASP's r²SCAN+rVV10 gave the saddles' heights over their two ends within 0.008 eV of this program's on average (1.0% of their mean size), and 0.04 eV at worst."], "outcome": "The top is a saddle that was converged on DFT's forces, with a negative curvature along its mode. DFT relaxations from its two sides gave the structures before and after it. Those could stop at 0.05 eV/Å, so either may be a shelf and no true minimum.", "top_above_the_reactants_eV": {"covered": {"rev-vdW-DF2": 1.15, "r²SCAN+rVV10": 1.24, "optB88-vdW": 1.23, "RPBE": 1.29, "range": "0.14 eV, 11% of their mean size (0.09 eV without RPBE)"}, "clean": {"rev-vdW-DF2": 1.25, "r²SCAN+rVV10": 1.31, "optB88-vdW": 1.38, "RPBE": 1.34}}, "rise_of_the_top_from_the_clean_face_eV": {"rev-vdW-DF2": 1.02, "r²SCAN+rVV10": 0.98, "optB88-vdW": 0.94, "RPBE": 1.33, "range": "0.39 eV, 37% of their mean size (0.08 eV without RPBE)", "signs": "agree"}, "rates": {"about": "By transition-state theory, at kT/h over the highest in free energy of the top and the two sides, with no tunnelling, diffusion or count of equivalent paths. Where two fragments meet, a constant is per site, and is to be multiplied by both coverages. The adsorbate's atoms vibrate harmonically on a rigid slab, with imaginary modes and those under 50 cm⁻¹ raised to that, which understates the entropy of what is loosely bound. They leave out the layer's own vibrations and the entropy of its arrangements. The products apart have no energy here, so no rise to them is counted.", "°C": [200, 300, 400], "forward": {"rev-vdW-DF2_zero_point_change_to_the_top_eV": -0.12, "rev-vdW-DF2_prefactor_over_the_top_at_300_°C_per_s": "3.7e+12", "log10_rate_constant_per_s": {"rev-vdW-DF2": [1.6, 3.5, 4.9], "r²SCAN+rVV10": [0.6, 2.7, 4.2], "optB88-vdW": [0.8, 2.9, 4.4], "RPBE": [0.1, 2.3, 3.9], "range": [1.5, 1.2, 1.0], "range_without_RPBE": [1.0, 0.8, 0.7]}}}, "in_rev-vdW-DF2": {"apart": {"Mo(N(CH3)2)4*": "Mo to 3 Mo; N to 1 Mo (×3); H to 1 Mo", "O*": "O to 3 Mo"}, "along_the_path": {"before": {"eV_against_the_top_on_the_structures_mesh": -1.12, "parting_C20–H21_Å": 1.11, "forming_H21–O38_Å": 2.48, "bonded": "Mo to 3 Mo; N to 1 Mo (×3); O to 3 Mo"}, "top": {"eV_against_the_top_on_the_structures_mesh": 0.0, "parting_C20–H21_Å": 1.43, "forming_H21–O38_Å": 1.21, "bonded": "Mo to 3 Mo; N to 1 Mo (×3); C to 1 Mo; H to 1 Mo; O to 3 Mo"}, "after": {"eV_against_the_top_on_the_structures_mesh": -1.12, "parting_C20–H21_Å": 2.95, "forming_H21–O38_Å": 0.98, "bonded": "Mo to 3 Mo; N to 1 Mo (×3); C to 2 Mo; O to 3 Mo"}}, "at_the_top": {"bonds_to_the_slab_Å": {"Mo1–Mo(s)": [2.75, 2.93, 2.98], "N6–Mo(s)": [2.25], "N15–Mo(s)": [2.25], "C20–Mo(s)": [2.52], "H21–Mo(s)": [1.95], "N24–Mo(s)": [2.14], "O38–Mo(s)": [2.02, 2.12, 2.21]}, "own_bonds_Å": {"Mo1–N6": 2.09, "C2–N6": 1.49, "N6–C7": 1.49, "Mo1–N15": 2.07, "C11–N15": 1.49, "N15–C16": 1.49, "Mo1–N24": 2.13, "C20–N24": 1.48, "N24–C25": 1.48, "Mo1–N33": 2.02, "C29–N33": 1.46, "N33–C34": 1.46, "H21–O38": 1.21}, "bader_charge_e": -0.98, "bader_charges_e": {"Mo1": 1.43, "C2": 0.26, "N6": -1.09, "C7": 0.27, "C11": 0.27, "N15": -1.09, "C16": 0.24, "C20": -0.04, "N24": -1.06, "C25": 0.28, "C29": 0.31, "N33": -1.03, "C34": 0.33, "O38": -1.05}, "work_function_eV": {"the_layer_alone": 5.62, "with_it": 4.21}, "wavenumbers_cm-1": "1240i 62 74 83 107 120 127 136 148 163 175 195 202 208 216 226 230 237 249 251 260 268 287 299 312 326 335 345 354 368 376 390 404 421 455 475 480 521 524 528 545 562 614 863 870 887 915 952 970 975 1016 1020 1038 1047 1051 1067 1070 1076 1097 1102 1106 1111 1114 1131 1165 1169 1210 1257 1364 1371 1375 1381 1393 1400 1401 1407 1410 1412 1418 1421 1426 1430 1434 1438 1440 1444 1453 1456 1458 1471 1699 2872 2877 2878 2885 2901 2907 2912 2913 2931 2935 2967 2982 2986 2987 2988 2999 3027 3036 3036 3055 3062 3082 3100", "to_the_nearest_spectators_Å": ["H17–O(l) 2.21", "H18–O(l) 2.27", "H12–O(l) 2.28"], "structure_Å": "Mo1 0.00 0.00 2.34; C2 -0.67 2.92 2.82; H3 -1.67 2.69 2.45; H4 -0.45 3.97 2.57; H5 -0.64 2.85 3.92; N6 0.37 2.05 2.21; C7 1.64 2.45 2.87; H8 1.81 3.53 2.72; H9 2.50 1.92 2.44; H10 1.60 2.24 3.95; C11 -1.99 -2.23 2.84; H12 -3.04 -2.57 2.73; H13 -1.35 -2.99 2.39; H14 -1.76 -2.14 3.91; N15 -1.85 -0.91 2.17; C16 -2.83 -0.01 2.84; H17 -3.85 -0.30 2.56; H18 -2.70 1.03 2.53; H19 -2.74 -0.10 3.93; C20 1.54 -2.69 2.26; H21 1.69 -3.98 1.66; H22 2.24 -3.04 3.05; H23 0.52 -2.91 2.60; N24 1.71 -1.24 2.05; C25 2.97 -0.81 2.71; H26 2.91 -0.91 3.81; H27 3.79 -1.45 2.37; H28 3.22 0.23 2.47; C29 -0.58 0.50 5.23; H30 -1.21 1.22 4.70; H31 -1.24 -0.12 5.87; H32 0.09 1.06 5.91; N33 0.20 -0.33 4.32; C34 0.89 -1.33 5.14; H35 0.16 -1.87 5.76; H36 1.42 -2.07 4.54; H37 1.60 -0.84 5.83; O38 1.74 -5.08 1.16; Mo(s) -1.44 -0.91 -0.04; Mo(s) 1.28 -0.74 0.01; Mo(s) 0.45 1.77 -0.02; Mo(s) 2.11 -3.31 -0.12; Mo(s) 0.33 -6.01 -0.11; Mo(s) 3.07 -5.92 -0.11; O(l) -5.43 0.03 1.05; O(l) -3.46 2.55 1.02; O(l) -4.58 -2.52 1.05"}}, "notes": ["Some of the clean face's values are from a cell of another width."], "doubts": ["Some of these results are doubtful; see the notes after them."], "notes_on_the_results": {"doubts": ["In rev-vdW-DF2 1 of 4 starts of Mo(N(CH3)2)4* on the clean face didn't stay as they were. The lowest of those became Mo(N(CH3)2)3* + N(CH3)2*, 0.15 eV above the given state, which may be short-lived."]}, "run_times": ["a search for a fragment's layers with the learned potential PET-MAD (137 atoms): 3,365 s on 16 vCPUs (AMD EPYC).", "anneals by molecular dynamics, and relaxations with a learned potential, and not DFT (116 atoms): 121 s on one shared H100.", "relaxations with a learned potential, and not DFT (116 atoms): 2 s on one shared H100.", "rev-vdW-DF2 relaxation of a slab in our DFT code, 4 runs (116 atoms): 97 to 156 s each on 16 vCPUs (AMD EPYC).", "rev-vdW-DF2 single point on a slab in our DFT code, with a search for lower electronic states, 3 runs (116 atoms): 46 to 705 s each on 16 vCPUs (AMD EPYC).", "a search for a fragment's poses with the learned potential PET-MAD (137 atoms): 849 s on 16 vCPUs (AMD EPYC).", "a search for a step's saddles with the learned potential PET-MAD, 2 runs (138 to 154 atoms): 1,789 to 1,945 s each on 16 vCPUs (AMD EPYC).", "a search for a fragment's poses among spectators with the learned potential PET-MAD (153 atoms): 1,537 s on 16 vCPUs (AMD EPYC).", "rev-vdW-DF2 search for a saddle and its ends in our DFT code, with the learned potential PET-MAD choosing the steps (154 atoms): 4,530 s on 16 vCPUs (Intel Xeon).", "r²SCAN+rVV10 single point on a slab in our DFT code, with a search for lower electronic states, 2 runs (116 to 154 atoms): 399 to 452 s each on 16 vCPUs (AMD EPYC).", "optB88-vdW single point on a slab in our DFT code, with a search for lower electronic states, 2 runs (116 to 154 atoms): 96 to 125 s each on 16 vCPUs (AMD EPYC).", "RPBE single point on a slab in our DFT code, with a search for lower electronic states, 2 runs (116 to 154 atoms): 96 to 109 s each on 16 vCPUs (AMD EPYC).", "a run of our DFT code that needed more memory (154 atoms): 629 s on 16 vCPUs (Intel Xeon).", "rev-vdW-DF2 single point on a slab in our DFT code, with a search for lower electronic states (154 atoms): 344 s on 32 vCPUs (AMD EPYC).", "rev-vdW-DF2 force constants of an adsorbate by finite differences in our DFT code, 7 runs (154 atoms): 1,165 to 5,629 s each on 16 vCPUs (AMD EPYC, Intel Xeon)."]}